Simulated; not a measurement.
{"formula": "Mg2Cd2Te3Se", "space_group": "C2", "property": "Raman spectrum", "method": {"name": "harmonic modes at Γ, from force constants by displacements in r²SCAN+rVV10, and Born charges and Raman tensors by perturbation theory in r²SCAN, with Placzek's formula for a powder's areas at 532 nm and 300 K, off resonance", "program": "The DFT code, with our own scripts for the modes, their symmetries and their areas", "known_error": "In our tests on 40 insulators, half of 110 measured Raman lines were met within 1.4%, and nine in ten within 7%; the line of largest area was the one that is measured strongest in 8 of 10 crystals (whose spectra we took from memory), and no efficiency was set against a measured one."}, "notes": ["Strongest means of largest area. Widths aren't calculated, and a narrow line may stand taller.", "Only a few kinds of bond are examined in naming a mode's motion, so it may also stretch others.", "Stability away from Γ wasn't calculated.", "The values leave out spin–orbit coupling.", "The remaining notes are on the crystal's structure and ground state.", "The gap in r²SCAN+rVV10 is typically 20 to 30% too narrow, by our tests.", "With spin–orbit coupling a gap in r²SCAN+rVV10 is usually too narrow, so it needn't be nearer the real one than the gap without."], "caution": "Some of these results are doubtful; see the notes after them.", "values": {"lines_allowed_by_symmetry": 21, "strongest_line_cm-1": 58, "strongest_line_percent_of_area": 41, "strongest_line_efficiency_1e-9_per_cm_per_sr": 340, "total_efficiency_1e-9_per_cm_per_sr": 840, "lines": [{"frequency_cm-1": 43, "symmetry": "B", "area_percent_of_strongest": null, "kinetic_energy_and_motion": "Cd 52%, Te 38%"}, {"frequency_cm-1": 43, "symmetry": "A", "area_percent_of_strongest": null, "kinetic_energy_and_motion": "Cd 51%, Te 39%"}, {"frequency_cm-1": 57, "symmetry": "A", "area_percent_of_strongest": 15, "kinetic_energy_and_motion": "Cd 50%, Te 35%"}, {"frequency_cm-1": 58, "symmetry": "B", "area_percent_of_strongest": 100, "kinetic_energy_and_motion": "Te 48%, Cd 33%"}, {"frequency_cm-1": 68, "symmetry": "A", "area_percent_of_strongest": 23, "kinetic_energy_and_motion": "Te 71%, Cd 16%"}, {"frequency_cm-1": 70, "symmetry": "B", "area_percent_of_strongest": 31, "kinetic_energy_and_motion": "Te 45%, Se 26%, Cd 15%"}, {"frequency_cm-1": 128, "symmetry": "A", "area_percent_of_strongest": 35, "kinetic_energy_and_motion": "Te 75%, Cd 16%"}, {"frequency_cm-1": 130, "symmetry": "B", "area_percent_of_strongest": 2, "kinetic_energy_and_motion": "Te 76%, Se 19%"}, {"frequency_cm-1": 136, "symmetry": "B", "area_percent_of_strongest": "<1", "kinetic_energy_and_motion": "Te 58%, Cd 27%"}, {"frequency_cm-1": 139, "symmetry": "A", "area_percent_of_strongest": 2, "kinetic_energy_and_motion": "Cd 51%, Te 36%"}, {"frequency_cm-1": 140, "symmetry": "B", "area_percent_of_strongest": 1, "kinetic_energy_and_motion": "Cd 45%, Te 42%"}, {"frequency_cm-1": 146, "symmetry": "B", "area_percent_of_strongest": 3, "kinetic_energy_and_motion": "Te 58%, Cd 36%"}, {"frequency_cm-1": 149, "symmetry": "A", "area_percent_of_strongest": 2, "kinetic_energy_and_motion": "Te 56%, Cd 44%"}, {"frequency_cm-1": 158, "symmetry": "A", "area_percent_of_strongest": 13, "kinetic_energy_and_motion": "Se 46%, Cd 40%; stretches Cd–Se"}, {"frequency_cm-1": 166, "symmetry": "B", "area_percent_of_strongest": "<1", "kinetic_energy_and_motion": "Se 71%, Cd 26%; stretches Cd–Se"}, {"frequency_cm-1": 240, "symmetry": "B", "area_percent_of_strongest": 1, "kinetic_energy_and_motion": "Mg 83%, Te 16%"}, {"frequency_cm-1": 244, "symmetry": "A", "area_percent_of_strongest": 2, "kinetic_energy_and_motion": "Mg 86%"}, {"frequency_cm-1": 248, "symmetry": "B", "area_percent_of_strongest": "<1", "kinetic_energy_and_motion": "Mg 92%"}, {"frequency_cm-1": 252, "symmetry": "A", "area_percent_of_strongest": 1, "kinetic_energy_and_motion": "Mg 91%"}, {"frequency_cm-1": 273, "symmetry": "B", "area_percent_of_strongest": 2, "kinetic_energy_and_motion": "Mg 77%, Se 19%; stretches Mg–Se"}, {"frequency_cm-1": 280, "symmetry": "A", "area_percent_of_strongest": 8, "kinetic_energy_and_motion": "Mg 90%; stretches Mg–Se"}], "optical_modes_by_where_symmetry_allows_them": {"Raman and infrared": "10A + 11B"}, "mean_electronic_permittivity": 5.85}, "structure": {"cell": {"a": 14.217, "b": 6.359, "c": 6.354, "beta": 116.51}, "sites": [["Mg", "4c", 0.1182, 0, 0.3837], ["Cd", "4c", 0.1219, 0.5252, 0.8632], ["Te", "2a", 0, 0.2572, 0], ["Te", "4c", 0.2498, 0.2652, 0.7406], ["Se", "2b", 0, 0.77, 0.5]], "relaxed_in": "r²SCAN+rVV10", "starting_structure": "a calculated one from the Open Quantum Materials Database"}, "ground_state": {"method": "r²SCAN+rVV10", "program": "dft", "energy_above_hull_meV_per_atom": 42, "magnetic_order": "none"}, "notes_on_the_results": {"notes": ["Its lines under 50 cm⁻¹ aren't counted among the strongest, in the shares or in the efficiencies. They lie close to the laser's own line, and their areas go nearly as the inverse square of an unsure frequency. As calculated, and in percent of the strongest line above 50 cm⁻¹, those areas are 6 at 43 and 5 at 43 cm⁻¹.", "In the vibration at 58 cm⁻¹, with the largest move of an atom taken as 0.1 Å, the first-order changes of length include −0.03 to +0.03 Å for Cd–Se (2.68 Å long) and −0.02 to +0.02 Å for Cd–Te (2.81 to 2.83 Å long).", "With a least direct gap of only 1.96 eV in r²SCAN+rVV10, the Raman strengths are rough, and in our test a gap of 1.2 eV gave ZnO the wrong strongest line. They grow fast as a gap narrows, so any error in the gap shows in them, and a laser of 2.33 eV that is near the real gap, or above it, gives other strengths, by resonance.", "Polar modes are given at their transverse frequencies, with only the Raman area that is scattered within about 15 cm⁻¹ of those. Their longitudinal and oblique waves scatter at other frequencies, up to 294 cm⁻¹, and are left out of the lines, the total and the shares."]}, "run_times": {"this_property": ["r²SCAN+rVV10 finite-difference Γ-point phonons with their ground state (8 atoms, 60 k-points): 1.8 min on 16 vCPUs (AMD EPYC).", "r²SCAN DFPT permittivity and Born charges with their ground state (8 atoms, 60 k-points, 7×7×7 k-mesh for the density and further k-points of its own for the field's response): 2.3 min on 16 vCPUs (AMD EPYC).", "r²SCAN DFPT Raman tensors and χ⁽²⁾ with their ground state (8 atoms, 4×4×4 k-mesh, 7×7×7 k-mesh for the density and further k-points of its own for the field's response): 9.6 min on 16 vCPUs (AMD EPYC).", "Together these used 3.6 vCPU-hours."]}}